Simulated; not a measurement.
{"material": "Pd(111) on Li₂CO₃(001) (zabuyelite structure)", "family": "metal films on oxides and halides", "design": {"metal": "Pd(111)", "substrate": "Li2CO3(001)"}, "interface": "Pd(111) on Li₂CO₃(001) (zabuyelite structure)", "metal_structure": "fcc", "model": "A clean film on a clean face, at 0 K. It is strained to a common cell with at least six of its atoms to a layer, and never to a smaller one or a multiple of that, even where the two lattices match, so it usually meets the face at many different sites. The work of adhesion is the work to part them, or twice the metal's surface energy if that is less. The contact angle follows from it by the Young–Dupré equation.", "method": "r²SCAN+rVV10 with PAW at 450 eV, in the DFT code. The learned potential PET-MAD searched for the face's reconstruction and the film's placing, and DFT relaxed the lowest that it found, with the ceramic's lower half held and the film's outer layers rigid. There is no dipole correction. Each material's crystal and surface energy, and an insulator's band edges, were calculated once beforehand, and aren't among this design's timed runs.", "check_against_measurements": {"summary": "The work of adhesion was compared with published wetting, mostly read at second hand (Harding 1970, Ogino 1973, Li 1992, Gladkikh 2015, and others). Nearly all is of liquid drops, whose works were divided by 0.78, the median ratio of the liquids' measured tensions to the calculated surface energies. On 46 pairs, changes were 0.73 J/m² off, against 0.84 for predicting none, but changes of substrate alone were no better than predicting none, and Fe, Co and Ni on silica came out about 1 J/m² too low. So the least change is supported only for a change of metal. A single contact angle, fitted to all pairs, does better, at 0.60. Pairs that reacted in the laboratory were left out, though some are allowed here, such as Ti on MgO. The angle was not scored, and the height and the barrier are unchecked. Three pairs that were found later, on Y₂O₃ and BaTiO₃, were missed by 0.4 to 0.6 J/m², and leave those figures nearly as they are. Only 16 of the listed crystals were compared, so the rest are unchecked, as are films of Sb, Bi and compounds.", "properties": {"work of adhesion": {"bar": "missed, with an error in a change of 0.73 J/m² where at most 0.45 was allowed, and 73% of signs right where 80% were needed", "least_change_taken_as_resolved": "0.8 J/m²"}}, "failed": {"a work of adhesion's change between two substrates": "an error in a change of 0.68 J/m², against a bar of 0.45 and 0.60 for predicting no change"}}, "work_of_adhesion_J_per_m2": 0.52, "work_to_part_J_per_m2": 0.52, "work_to_part_before_sides_relax_J_per_m2": 0.54, "work_to_part_by_PET_MAD_J_per_m2": 0.32, "given_back_as_sides_relax_J_per_m2": {"film": 0.0, "ceramic": 0.02}, "contact_angle_degrees": 137, "metal_surface_energy_J_per_m2": 1.89, "ceramic_surface_energy_mean_of_both_faces_J_per_m2": 0.36, "first_layer_above_highest_ceramic_atom_angstrom": 2.6, "first_layer_to_nearest_ceramic_atom": {"Pd–Li": {"least_angstrom": 2.78, "mean_angstrom": 3.2, "film_atoms": 13, "film_atoms_near_the_least": 7, "near_means_within_angstrom": 0.35}, "Pd–O": {"least_angstrom": 2.69, "mean_angstrom": 3.12, "film_atoms": 13, "film_atoms_near_the_least": 4, "near_means_within_angstrom": 0.35}, "Pd–C": {"least_angstrom": 3.07, "mean_angstrom": 3.48, "film_atoms": 13, "film_atoms_near_the_least": 5, "near_means_within_angstrom": 0.35}}, "in_the_top_angstrom_of_a_cell_of_the_bare_face": "3 O, 2 Li and 1 C", "area_angstrom2": 82.4, "film_principal_strains": [-0.0, -0.0332], "angle_as_laid_between_film_shortest_in_plane_bond_and_face_shortest_repeat_degrees": 14.0, "k_mesh": [3, 3, 1], "electron_barrier_with_HSE06_edges_eV": 4.48, "ceramic_HSE06_gap_on_its_mesh_eV": 7.21, "barrier_range_over_the_middle_atoms_eV": 0.11, "barrier_definition": "The bulk's HSE06 conduction edge, lined up on the electrostatic potential at the slab's middle atoms, less the slab's r²SCAN+rVV10 Fermi level. The range is the span of those atoms' line-ups. That span is between single sites of a thin, relaxed slab, and isn't the mean's error. In 173 test designs the innermost atoms alone moved the mean by at most about 0.25 eV.", "bulk_HSE06_and_r2SCAN_edges_seconds_on_16_CPUs": 14, "crystals": ["Li₂CO₃ is indexed in C2/c, with a = 8.307 Å, b = 4.961 Å, c = 6.047 Å, β = 114.2°, as DFT relaxed it. It started from the Crystallography Open Database's entry 9009642, which PET-MAD relaxed first."], "structure_relaxed_by_PET_MAD": {"cell_angstrom": [[9.676, 0.0, 0.0], [4.589, 8.518, 0.0], [0.0, 0.0, 29.33]], "elements": ["Li", "Li", "Li", "Li", "O", "O", "O", "O", "C", "C", "C", "C", "O", "O", "O", "O", "O", "O", "O", "O", "Li", "Li", "Li", "Li", "Li", "Li", "Li", "Li", "O", "O", "O", "O", "C", "C", "C", "C", "O", "O", "O", "O", "O", "O", "O", "O", "Li", "Li", "Li", "Li", "Li", "Li", "Li", "Li", "O", "O", "O", "O", "C", "C", "C", "C", "O", "O", "O", "O", "O", "O", "O", "O", "Li", "Li", "Li", "Li", "Li", "Li", "Li", "Li", "O", "O", "O", "O", "C", "C", "C", "C", "O", "O", "O", "O", "O", "O", "O", "O", "Li", "Li", "Li", "Li", "Pd", "Pd", "Pd", "Pd", "Pd", "Pd", "Pd", "Pd", "Pd", "Pd", "Pd", "Pd", "Pd", "Pd", "Pd", "Pd", "Pd", "Pd", "Pd", "Pd", "Pd", "Pd", "Pd", "Pd", "Pd", "Pd", "Pd", "Pd", "Pd", "Pd", "Pd", "Pd", "Pd", "Pd", "Pd", "Pd", "Pd", "Pd", "Pd", "Pd", "Pd", "Pd", "Pd", "Pd", "Pd", "Pd", "Pd", "Pd", "Pd", "Pd", "Pd", "Pd"], "positions_angstrom": [[3.178, 2.327, 5.521], [5.472, 6.586, 5.521], [8.016, 2.327, 5.521], [10.31, 6.586, 5.521], [2.502, 4.049, 5.5], [4.796, 8.308, 5.5], [7.34, 4.049, 5.5], [9.634, 8.308, 5.5], [0.791, 0.899, 5.733], [3.085, 5.158, 5.733], [5.629, 0.899, 5.733], [7.923, 5.158, 5.733], [4.988, 2.003, 5.687], [7.283, 6.263, 5.687], [9.826, 2.003, 5.687], [12.121, 6.263, 5.687], [2.057, 0.909, 6.04], [4.352, 5.168, 6.04], [6.895, 0.909, 6.04], [9.19, 5.168, 6.04], [5.601, 3.711, 6.153], [7.896, 7.97, 6.153], [10.439, 3.711, 6.153], [12.734, 7.97, 6.153], [2.318, 1.071, 8.017], [4.613, 5.33, 8.017], [7.156, 1.071, 8.017], [9.451, 5.33, 8.017], [5.884, 3.892, 8.146], [8.179, 8.151, 8.146], [10.722, 3.892, 8.146], [13.017, 8.151, 8.146], [2.296, 3.88, 8.468], [4.591, 8.139, 8.468], [7.134, 3.88, 8.468], [9.429, 8.139, 8.468], [2.955, 2.788, 8.451], [5.249, 7.048, 8.451], [7.793, 2.788, 8.451], [10.087, 7.048, 8.451], [0.584, 0.723, 8.811], [2.879, 4.982, 8.811], [5.422, 0.723, 8.811], [7.717, 4.982, 8.811], [4.756, 2.534, 8.936], [7.05, 6.793, 8.936], [9.594, 2.534, 8.936], [11.888, 6.793, 8.936], [0.944, 0.891, 10.783], [3.235, 5.145, 10.786], [5.784, 0.892, 10.78], [8.084, 5.149, 10.763], [5.132, 2.709, 10.912], [7.413, 6.958, 10.913], [9.944, 2.701, 10.909], [12.252, 6.961, 10.913], [5.704, 3.814, 11.266], [7.998, 8.064, 11.245], [10.532, 3.8, 11.252], [12.83, 8.062, 11.268], [2.759, 0.639, 11.221], [5.037, 4.899, 11.274], [7.582, 0.633, 11.274], [9.885, 4.896, 11.242], [2.1, 3.783, 11.602], [4.398, 8.055, 11.616], [6.95, 3.814, 11.608], [9.242, 8.053, 11.594], [3.387, 2.346, 11.706], [5.676, 6.613, 11.715], [8.207, 2.352, 11.717], [10.512, 6.605, 11.711], [2.395, 3.956, 13.602], [4.71, 8.252, 13.615], [7.264, 4.01, 13.616], [9.543, 8.25, 13.588], [3.679, 2.512, 13.697], [5.955, 6.776, 13.715], [8.492, 2.522, 13.713], [10.797, 6.788, 13.714], [4.94, 2.525, 14.008], [7.202, 6.814, 14.059], [9.748, 2.551, 14.027], [12.052, 6.773, 14.032], [10.421, 1.465, 14.042], [12.694, 5.671, 14.03], [5.593, 1.427, 14.041], [7.849, 5.716, 14.209], [5.522, 3.638, 14.252], [7.786, 7.937, 14.23], [10.312, 3.669, 14.301], [12.649, 7.87, 14.334], [2.55, 1.158, 14.388], [4.831, 5.372, 14.331], [7.396, 1.123, 14.375], [9.68, 5.43, 14.456], [9.664, 4.08, 16.988], [12.25, 4.759, 16.975], [5.16, 5.403, 17.047], [12.917, 7.386, 16.953], [7.744, 6.042, 16.979], [5.824, 8.022, 16.989], [8.991, 1.474, 17.002], [10.33, 6.716, 16.992], [8.405, 8.674, 16.972], [1.902, 2.129, 17.008], [10.979, 9.338, 17.004], [4.478, 2.792, 16.998], [7.064, 3.431, 16.976], [10.087, 2.603, 19.314], [2.997, 3.268, 19.298], [5.586, 3.91, 19.317], [3.659, 5.894, 19.296], [8.175, 4.564, 19.288], [6.259, 6.536, 19.307], [14.012, 8.501, 19.299], [10.756, 5.227, 19.298], [8.839, 7.188, 19.295], [6.92, 9.157, 19.3], [11.424, 7.849, 19.298], [4.908, 1.29, 19.297], [7.501, 1.948, 19.298], [0.847, 1.122, 21.583], [3.433, 1.777, 21.583], [6.019, 2.433, 21.583], [4.101, 4.398, 21.583], [8.605, 3.088, 21.583], [6.687, 5.054, 21.583], [4.768, 7.019, 21.583], [11.191, 3.743, 21.583], [9.272, 5.709, 21.583], [7.354, 7.675, 21.583], [11.858, 6.364, 21.583], [9.94, 8.33, 21.583], [12.526, 8.985, 21.583], [9.689, 4.18, 23.83], [12.275, 4.835, 23.83], [5.185, 5.49, 23.83], [12.943, 7.456, 23.83], [7.771, 6.146, 23.83], [5.853, 8.111, 23.83], [9.022, 1.559, 23.83], [10.357, 6.801, 23.83], [8.439, 8.767, 23.83], [1.932, 2.214, 23.83], [11.025, 9.422, 23.83], [4.518, 2.869, 23.83], [7.103, 3.525, 23.83]]}, "structure_relaxed_by_DFT": {"cell_angstrom": [[9.676, 0.0, 0.0], [4.589, 8.518, 0.0], [0.0, 0.0, 29.33]], "elements": ["Li", "Li", "Li", "Li", "O", "O", "O", "O", "C", "C", "C", "C", "O", "O", "O", "O", "O", "O", "O", "O", "Li", "Li", "Li", "Li", "Li", "Li", "Li", "Li", "O", "O", "O", "O", "C", "C", "C", "C", "O", "O", "O", "O", "O", "O", "O", "O", "Li", "Li", "Li", "Li", "Li", "Li", "Li", "Li", "O", "O", "O", "O", "C", "C", "C", "C", "O", "O", "O", "O", "O", "O", "O", "O", "Li", "Li", "Li", "Li", "Li", "Li", "Li", "Li", "O", "O", "O", "O", "C", "C", "C", "C", "O", "O", "O", "O", "O", "O", "O", "O", "Li", "Li", "Li", "Li", "Pd", "Pd", "Pd", "Pd", "Pd", "Pd", "Pd", "Pd", "Pd", "Pd", "Pd", "Pd", "Pd", "Pd", "Pd", "Pd", "Pd", "Pd", "Pd", "Pd", "Pd", "Pd", "Pd", "Pd", "Pd", "Pd", "Pd", "Pd", "Pd", "Pd", "Pd", "Pd", "Pd", "Pd", "Pd", "Pd", "Pd", "Pd", "Pd", "Pd", "Pd", "Pd", "Pd", "Pd", "Pd", "Pd", "Pd", "Pd", "Pd", "Pd", "Pd", "Pd"], "positions_angstrom": [[3.178, 2.327, 5.521], [5.472, 6.586, 5.521], [8.016, 2.327, 5.521], [10.31, 6.586, 5.521], [2.502, 4.049, 5.5], [4.796, 8.308, 5.5], [7.34, 4.049, 5.5], [9.634, 8.308, 5.5], [0.791, 0.899, 5.733], [3.085, 5.158, 5.733], [5.629, 0.899, 5.733], [7.923, 5.158, 5.733], [4.988, 2.003, 5.687], [7.283, 6.263, 5.687], [9.826, 2.003, 5.687], [12.121, 6.263, 5.687], [2.057, 0.909, 6.04], [4.352, 5.168, 6.04], [6.895, 0.909, 6.04], [9.19, 5.168, 6.04], [5.601, 3.711, 6.153], [7.896, 7.97, 6.153], [10.439, 3.711, 6.153], [12.734, 7.97, 6.153], [2.318, 1.071, 8.017], [4.613, 5.33, 8.017], [7.156, 1.071, 8.017], [9.451, 5.33, 8.017], [5.884, 3.892, 8.146], [8.179, 8.151, 8.146], [10.722, 3.892, 8.146], [13.017, 8.151, 8.146], [2.296, 3.88, 8.468], [4.591, 8.139, 8.468], [7.134, 3.88, 8.468], [9.429, 8.139, 8.468], [2.955, 2.788, 8.451], [5.249, 7.048, 8.451], [7.793, 2.788, 8.451], [10.087, 7.048, 8.451], [0.584, 0.723, 8.811], [2.879, 4.982, 8.811], [5.422, 0.723, 8.811], [7.717, 4.982, 8.811], [4.756, 2.534, 8.936], [7.05, 6.793, 8.936], [9.594, 2.534, 8.936], [11.888, 6.793, 8.936], [0.945, 0.882, 10.769], [3.237, 5.136, 10.772], [5.783, 0.882, 10.766], [8.083, 5.139, 10.756], [5.127, 2.697, 10.902], [7.414, 6.944, 10.906], [9.943, 2.688, 10.902], [12.251, 6.948, 10.904], [5.701, 3.802, 11.254], [7.995, 8.051, 11.239], [10.53, 3.788, 11.244], [12.827, 8.051, 11.256], [2.753, 0.624, 11.235], [5.036, 4.888, 11.276], [7.576, 0.62, 11.276], [9.879, 4.883, 11.255], [2.104, 3.771, 11.575], [4.4, 8.044, 11.589], [6.952, 3.798, 11.582], [9.245, 8.04, 11.571], [3.387, 2.334, 11.693], [5.677, 6.606, 11.697], [8.208, 2.339, 11.703], [10.515, 6.594, 11.702], [2.393, 3.965, 13.55], [4.712, 8.263, 13.568], [7.269, 4.011, 13.568], [9.545, 8.261, 13.545], [3.684, 2.529, 13.661], [5.962, 6.801, 13.67], [8.498, 2.529, 13.675], [10.804, 6.808, 13.681], [4.945, 2.538, 13.978], [7.212, 6.826, 14.014], [9.754, 2.557, 13.995], [12.059, 6.782, 14.006], [10.426, 1.47, 14.011], [12.692, 5.673, 14.005], [5.594, 1.436, 14.017], [7.857, 5.722, 14.127], [5.529, 3.65, 14.227], [7.797, 7.946, 14.221], [10.316, 3.677, 14.274], [12.662, 7.876, 14.316], [2.558, 1.166, 14.35], [4.836, 5.386, 14.274], [7.402, 1.126, 14.339], [9.682, 5.436, 14.394], [9.659, 4.06, 16.981], [12.243, 4.732, 16.969], [5.15, 5.382, 17.039], [12.904, 7.363, 16.948], [7.734, 6.02, 16.973], [5.809, 8.003, 16.993], [8.978, 1.453, 17.013], [10.317, 6.694, 17.002], [8.391, 8.646, 16.967], [1.891, 2.106, 17.014], [10.967, 9.315, 17.002], [4.472, 2.764, 17.007], [7.056, 3.41, 16.972], [10.087, 2.607, 19.301], [2.998, 3.271, 19.288], [5.588, 3.912, 19.301], [3.66, 5.894, 19.277], [8.173, 4.569, 19.273], [6.261, 6.537, 19.289], [14.012, 8.5, 19.288], [10.757, 5.225, 19.279], [8.839, 7.191, 19.282], [6.922, 9.158, 19.285], [11.429, 7.849, 19.283], [4.909, 1.292, 19.286], [7.498, 1.952, 19.284], [0.852, 1.133, 21.563], [3.438, 1.788, 21.563], [6.024, 2.443, 21.563], [4.106, 4.409, 21.563], [8.61, 3.098, 21.563], [6.691, 5.064, 21.563], [4.773, 7.03, 21.563], [11.196, 3.754, 21.563], [9.277, 5.72, 21.563], [7.359, 7.685, 21.563], [11.863, 6.375, 21.563], [9.945, 8.341, 21.563], [12.531, 8.996, 21.563], [9.694, 4.191, 23.81], [12.28, 4.846, 23.81], [5.19, 5.501, 23.81], [12.948, 7.467, 23.81], [7.776, 6.156, 23.81], [5.858, 8.122, 23.81], [9.026, 1.57, 23.81], [10.362, 6.812, 23.81], [8.444, 8.778, 23.81], [1.936, 2.225, 23.81], [11.029, 9.433, 23.81], [4.522, 2.88, 23.81], [7.108, 3.535, 23.81]]}, "run_times": ["search of a film's placings with PET-MAD (148 atoms): 192 s on 16 vCPUs (AMD EPYC).", "r²SCAN+rVV10 relaxation of a slab, 5 runs (52 to 148 atoms): 50 to 285 s each on 16 vCPUs (AMD EPYC, Intel Xeon).", "r²SCAN+rVV10 levels of a slab (148 atoms): 167 s on 16 vCPUs (AMD EPYC)."]}